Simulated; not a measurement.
{"formula": "Mn3Pt", "space_group": "P-4m2", "property": "surface energy and work function", "of": {"face": "(1 0 0)", "terminations": ["2 Mn, with MnPt at 1.90 Å beneath it as cut", "MnPt, with 2 Mn at 1.90 Å beneath it as cut"]}, "method": {"name": "r²SCAN on a slab", "program": "dft", "known_error": "In our r²SCAN tests on four faces of Fe and Ni, work functions were 0.25 to 1.0 eV too low, and Fe's mean surface energy matched measurement; other magnets' are untested."}, "notes": ["The slab was started in the crystal's magnetic order, and no other was tried at the face.", "The surface stress is rough: in our test on one face of a metal, it went from 0.8 to 1.9 N/m with the mesh and the thickness.", "The moments are sizes, for each element's outermost atoms, however deep those lie. Each is within a sphere whose radius is about 0.4 of its atom's shortest bond, so a change in that bond at the face changes the value by that alone.", "The cut breaks 26.1 Mn–Mn (2.70 to 2.82 Å) and 26.1 Mn–Pt (2.69 to 2.82 Å) bonds per nm², for the two new faces together.", "The slab's two sides differ, so its energy and stress are their means, and any pair of numbers is in the order of the terminations.", "The slab is bare and stoichiometric. A learned potential (PET-OMat) chose its cut and starting positions, from which r²SCAN relaxed it, with its middle held. A reconstruction may have been missed, and no other thickness was tried.", "The values leave out spin–orbit coupling.", "The remaining notes are on the crystal's structure and ground state.", "r²SCAN can give a metal moments that are too large, or that the real one lacks, and can choose the wrong order.", "r²SCAN's large moments on Mn made several metals' volumes over 5% too large in our tests."], "caution": "The crystal's structure or ground state is in some doubt; see the notes after the results.", "values": {"mean_surface_energy_J_per_m2": 1.82, "work_function_eV": [4.01, 4.08], "mean_tensile_surface_stress_averaged_over_directions_N_per_m": 1.0, "outer_atoms_move_out_from_slab_middle_A": [{"Mn": -0.04}, {"Mn": 0.18, "Pt": -0.12}], "moment_within_spheres_of_topmost_atoms_μB": [{"Mn": 4.13}, {"Mn": 4.3}], "their_moment_within_spheres_in_the_crystal_μB": [{"Mn": 3.85}, {"Mn": 3.84}]}, "structure": {"cell": {"a": 3.807, "c": 4.023}, "sites": [["Mn", "1a", 0, 0, 0], ["Mn", "2g", 0, 0.5, 0.4818], ["Pt", "1b", 0.5, 0.5, 0]], "relaxed_in": "r²SCAN", "starting_structure": "a measured one from the Crystallography Open Database", "slab": {"atoms": 24, "thickness_A": 11.4, "surface_cell": {"a": 3.81, "b": 8.05, "gamma": 90.0}}}, "ground_state": {"method": "r²SCAN", "program": "dft", "energy_above_hull_meV_per_atom": 0, "magnetic_order": "antiferromagnetic"}, "notes_on_the_results": {"notes": ["The remaining notes are on the crystal's structure and ground state.", "The crystal's relaxation began in space group Pm-3m with 4 atoms in the primitive cell, and didn't keep that symmetry.", "Learned potentials relaxed some other structures of this formula and put them higher, and DFT didn't calculate them, so one may still be lower."]}, "run_times": {"this_property": ["The learned potential PET-OMat, first guess at the structure, which DFT may not use (8 atoms): 9 s on 4 vCPUs (AMD EPYC).", "The learned potential PET-OMat, screening and relaxations of candidate slabs, 3 runs (at most 96 atoms): from 25 s (1 face) to 2.8 min (13 faces) on 16 vCPUs, summing to 3.7 min.", "r²SCAN relaxation in a fixed cell, 3 runs (spin-polarised, cell with vacuum): from 2.9 min (16 atoms, 100 k-points, 4 steps) to 11 min (40 atoms, 28 k-points, 5 steps) on 16 vCPUs (AMD EPYC), summing to 25 min.", "r²SCAN single point, 6 runs (spin-polarised): from 44 s (8 atoms, 2,025 k-points) to 15 min (40 atoms, 66 k-points, cell with vacuum) on 16 vCPUs, summing to 28 min.", "Together these used 15 vCPU-hours.", "These runs were for 3 cuts of its faces together."]}}